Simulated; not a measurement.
{"formula": "Ga2Te2Se", "space_group": "Cc", "property": "infrared spectrum", "method": {"name": "r²SCAN+rVV10, from the harmonic vibrations at Γ and the Born charges, with the response to a field in r²SCAN", "program": "dft", "known_error": "In our tests of r²SCAN on 200 measured infrared and Raman lines of 41 crystals, half of the frequencies were within 1.6% and nine in ten within 7%, soft ones worst, but no intensity was compared with a measurement."}, "notes": ["By symmetry, the optical modes are 13A′ + 14A″, seen in both Raman and infrared spectra.", "Only a few kinds of bond are examined in naming a mode's motion, so it may also stretch others.", "The lines are at their harmonic, transverse frequencies. Stability away from Γ wasn't calculated. Intensities are areas, averaged over directions and for a mole of the formula as it's written. A relative one has the largest as 100. Brackets give the direction of the field that is absorbed. Only the main shares of the kinetic energy are given.", "The values leave out spin–orbit coupling.", "The remaining notes are on the crystal's structure and ground state.", "The gap in r²SCAN+rVV10 is typically 20 to 30% too narrow, by our tests.", "With spin–orbit coupling a gap in r²SCAN+rVV10 is usually too narrow, so it needn't be nearer the real one than the gap without."], "caution": "Some of these results are doubtful; see the notes after them.", "values": {"infrared_active_lines": 27, "strongest_line_cm-1": 262, "its_intensity_km_per_mol": 135, "total_intensity_km_per_mol": 858, "highest_polar_longitudinal_frequency_cm-1": 280, "lines": [{"frequency_cm-1": 41, "symmetry": "A′ (⊥ b)", "relative_intensity": 3, "raman_active": true, "kinetic_energy": "Te 39%, Se 34%, Ga 27%"}, {"frequency_cm-1": 43, "symmetry": "A″ (∥ b)", "relative_intensity": 0, "raman_active": true, "kinetic_energy": "Te 45%, Se 31%, Ga 24%"}, {"frequency_cm-1": 57, "symmetry": "A″ (∥ b)", "relative_intensity": 2, "raman_active": true, "kinetic_energy": "Se 48%, Te 30%, Ga 22%"}, {"frequency_cm-1": 57, "symmetry": "A′ (⊥ b)", "relative_intensity": 11, "raman_active": true, "kinetic_energy": "Se 59%, Te 23%, Ga 18%", "motion": "turns Ga₂Se groups"}, {"frequency_cm-1": 65, "symmetry": "A″ (∥ b)", "relative_intensity": 0, "raman_active": true, "kinetic_energy": "Te 55%, Ga 34%"}, {"frequency_cm-1": 69, "symmetry": "A′ (⊥ b)", "relative_intensity": 2, "raman_active": true, "kinetic_energy": "Te 65%, Ga 28%"}, {"frequency_cm-1": 79, "symmetry": "A′ (⊥ b)", "relative_intensity": 0, "raman_active": true, "kinetic_energy": "Te 57%, Ga 33%"}, {"frequency_cm-1": 86, "symmetry": "A″ (∥ b)", "relative_intensity": 0, "raman_active": true, "kinetic_energy": "Te 43%, Se 39%, Ga 19%"}, {"frequency_cm-1": 91, "symmetry": "A″ (∥ b)", "relative_intensity": 0, "raman_active": true, "kinetic_energy": "Te 54%, Ga 29%, Se 16%"}, {"frequency_cm-1": 92, "symmetry": "A′ (⊥ b)", "relative_intensity": 4, "raman_active": true, "kinetic_energy": "Te 61%, Ga 29%"}, {"frequency_cm-1": 105, "symmetry": "A″ (∥ b)", "relative_intensity": 5, "raman_active": true, "kinetic_energy": "Te 57%, Ga 31%"}, {"frequency_cm-1": 127, "symmetry": "A′ (⊥ b)", "relative_intensity": 7, "raman_active": true, "kinetic_energy": "Te 41%, Se 40%, Ga 20%"}, {"frequency_cm-1": 151, "symmetry": "A″ (∥ b)", "relative_intensity": 0, "raman_active": true, "kinetic_energy": "Te 74%, Se 18%"}, {"frequency_cm-1": 154, "symmetry": "A″ (∥ b)", "relative_intensity": 1, "raman_active": true, "kinetic_energy": "Te 68%, Se 24%"}, {"frequency_cm-1": 157, "symmetry": "A′ (⊥ b)", "relative_intensity": 1, "raman_active": true, "kinetic_energy": "Te 66%, Se 23%"}, {"frequency_cm-1": 174, "symmetry": "A′ (⊥ b)", "relative_intensity": 74, "raman_active": true, "kinetic_energy": "Ga 51%, Te 45%", "motion": "stretches Ga–Te"}, {"frequency_cm-1": 177, "symmetry": "A′ (⊥ b)", "relative_intensity": 95, "raman_active": true, "kinetic_energy": "Ga 63%, Te 36%", "motion": "stretches Ga–Te"}, {"frequency_cm-1": 178, "symmetry": "A″ (∥ b)", "relative_intensity": 61, "raman_active": true, "kinetic_energy": "Ga 60%, Te 39%", "motion": "stretches Ga–Te"}, {"frequency_cm-1": 182, "symmetry": "A″ (∥ b)", "relative_intensity": 12, "raman_active": true, "kinetic_energy": "Ga 66%, Te 33%", "motion": "stretches Ga–Te"}, {"frequency_cm-1": 195, "symmetry": "A′ (⊥ b)", "relative_intensity": 53, "raman_active": true, "kinetic_energy": "Ga 65%, Te 35%", "motion": "stretches Ga–Te"}, {"frequency_cm-1": 198, "symmetry": "A″ (∥ b)", "relative_intensity": 2, "raman_active": true, "kinetic_energy": "Ga 73%, Te 26%", "motion": "stretches Ga–Te"}, {"frequency_cm-1": 202, "symmetry": "A′ (⊥ b)", "relative_intensity": 66, "raman_active": true, "kinetic_energy": "Ga 78%, Te 22%", "motion": "stretches Ga–Te"}, {"frequency_cm-1": 204, "symmetry": "A″ (∥ b)", "relative_intensity": 2, "raman_active": true, "kinetic_energy": "Ga 82%, Te 17%", "motion": "stretches Ga–Te"}, {"frequency_cm-1": 262, "symmetry": "A″ (∥ b)", "relative_intensity": 100, "raman_active": true, "kinetic_energy": "Ga 54%, Se 45%", "motion": "stretches Ga–Se antisymmetrically"}, {"frequency_cm-1": 263, "symmetry": "A′ (⊥ b)", "relative_intensity": 59, "raman_active": true, "kinetic_energy": "Ga 53%, Se 45%", "motion": "stretches Ga–Se antisymmetrically"}, {"frequency_cm-1": 269, "symmetry": "A″ (∥ b)", "relative_intensity": 36, "raman_active": true, "kinetic_energy": "Ga 62%, Se 35%", "motion": "stretches Ga–Se"}, {"frequency_cm-1": 273, "symmetry": "A′ (⊥ b)", "relative_intensity": 36, "raman_active": true, "kinetic_energy": "Ga 66%, Se 32%", "motion": "stretches Ga–Se symmetrically"}]}, "structure": {"cell": {"a": 12.297, "b": 7.06, "c": 7.907, "beta": 120.76}, "sites": [["Ga", "4a", 0, 0.057, 0], ["Ga", "4a", 0.1551, 0.3948, 0.4973], ["Te", "4a", 0.0133, 0.4159, 0.1093], ["Te", "4a", 0.3562, 0.3877, 0.1137], ["Se", "4a", 0.1992, 0.0888, 0.6331]], "relaxed_in": "r²SCAN+rVV10", "starting_structure": "a calculated one from the Open Quantum Materials Database"}, "ground_state": {"method": "r²SCAN+rVV10", "program": "dft", "energy_above_hull_meV_per_atom": 15, "magnetic_order": "none"}, "notes_on_the_results": {"notes": ["The second strongest line, at 177 cm⁻¹, is 95% as strong as the strongest, so a small error could make them change places.", "The Born charges, as means over directions and each element's atoms, are 2.54 for Ga, −1.59 for Te and −1.90 for Se. A line's dipole needn't follow from the mean Born charges, since their principal values run from −2.26 to −0.60 for Te and from −2.87 to −1.12 for Se."]}, "run_times": {"this_property": ["r²SCAN+rVV10 finite-difference Γ-point phonons with their ground state (10 atoms, 100 k-points): 4.3 min on 16 vCPUs (Intel Xeon).", "r²SCAN DFPT permittivity and Born charges with their ground state (10 atoms, 100 k-points, further k-points of its own for the field's response): 96 s on 16 vCPUs (AMD EPYC).", "Together these used 94 vCPU-minutes."]}}